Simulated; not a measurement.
{"formula": "Ca5Si7", "space_group": "P-62m", "property": "relaxed structure and formation energy", "method": {"name": "r²SCAN", "program": "dft", "known_error": "On alloys and other crystals with few anions or none in our tests, it missed measured formation enthalpies by 0.05 eV per atom and volumes by 1.5% on average. Its competing phases and elements may have used any of our builds. Put on one zero, their energies agreed within 0.13 meV per atom in nine of ten, but about one magnetic run in fifty ended in another state."}, "notes": ["A learned potential took the relaxation's first steps, and DFT finished it. No distortion of lower symmetry was looked for, except any that an order of spins or orbitals brings, so the crystal may be unstable against one.", "The hull is built from a list of measured and predicted phases of these elements, in the same method. Most of those were relaxed by a learned potential and then loosely by DFT, which in a few left the potential's cell as it was.", "The states at the Fermi level are averaged over about 0.1 eV.", "A label such as Ca1 counts that element's sites, in the structure's order.", "The formation energy is relative to fcc Ca and diamond Si.", "Our list of phases has no other structure of this formula, so none was compared."], "structure": {"cell": {"a": 8.84, "c": 3.973}, "sites": [["Ca", "2c", "1/3", "2/3", 0], ["Ca", "3g", 0.2536, 0, 0.5], ["Si", "1a", 0, 0, 0], ["Si", "3f", 0.7312, 0, 0], ["Si", "3g", 0.5824, 0, 0.5]], "relaxed_in": "r²SCAN", "before_relaxation": {"source": "a calculated one, made by putting other elements into a structure from the Materials Project or the Crystallography Open Database and relaxing it with the learned potential PET-OMat", "space_group": "P-62m", "cell": {"a": 8.902, "c": 3.937}, "sites": [["Ca", "2c", "1/3", "2/3", 0], ["Ca", "3g", 0.2546, 0, 0.5], ["Si", "1a", 0, 0, 0], ["Si", "3f", 0.7307, 0, 0], ["Si", "3g", 0.5803, 0, 0.5]]}}, "values": {"formation_energy_eV_per_atom": -0.494, "energy_above_hull_meV_per_atom": 27, "cohesive_energy_eV_per_atom": 4.09, "band_gap_eV": 0.0, "states_at_fermi_level_per_eV_per_atom": 0.25, "unenhanced_sommerfeld_coefficient_mJ_per_K2_per_mol_of_atoms": 0.58, "density_g_per_cm3": 2.45, "volume_Å3_per_atom": 22.41, "magnetic_order": "none", "dimensions_of_bonding": 3, "is_polar": false, "nearest_neighbours_Å": {"Si–Si": 2.38, "Ca–Si": 2.91}, "neighbours": {"Ca1": "9 Si (3 at 3.27 and 6 at 3.31 Å) and 8 Ca (6 at 3.90 and 2 at 3.97 Å)", "Ca2": "9 Si at 2.91 to 3.22 Å and 8 Ca (2 at 3.88, 4 at 3.90 and 2 at 3.97 Å)", "Si1": "3 Si at 2.38 Å and 6 Ca at 3.00 Å", "Si2": "3 Si at 2.38 Å and 6 Ca (4 at 3.05 and 2 at 3.27 Å)", "Si3": "2 Si at 2.38 Å (113° apart) and 7 Ca (1 at 2.91, 2 at 3.22 and 4 at 3.31 Å)"}, "lowest_mixture_of_other_formulas": [{"formula": "Ca3Si4", "space_group": "P6_3/m", "share_of_atoms": 0.875, "formation_energy_eV_per_atom": -0.534, "structure_is_from": "the Materials Project"}, {"formula": "CaSi2", "space_group": "R-3m", "share_of_atoms": 0.125, "formation_energy_eV_per_atom": -0.431, "structure_is_from": "the Materials Project"}], "energy_above_that_mixture_meV_per_atom": 27}, "notes_on_the_results": {"notes": ["No moments survive from a start with parallel spins.", "Its electrons could fill whole bands, but these overlap the next by at least 1.17 eV."]}, "run_times": {"relaxation_and_ground_state": ["The learned potential PET-MAD, first guess at the structure, which DFT may not use (12 atoms): 11 s on 4 vCPUs (AMD EPYC).", "r²SCAN single point, 4 runs (12 atoms): from 9 s (144 k-points, light settings) to 24 s (468 k-points) on 4 vCPUs (AMD EPYC), summing to 72 s.", "r²SCAN relaxation (12 atoms, 250 k-points, 5 steps): 9 s on 16 vCPUs (AMD EPYC).", "r²SCAN single point with band energies (12 atoms, 250 k-points, bands at 108 k-points): 10 s on 16 vCPUs (AMD EPYC).", "Together these used 11 vCPU-minutes."]}}